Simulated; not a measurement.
{"formula": "Co2Ni3As2", "space_group": "Ibam", "property": "Bader charges", "method": {"name": "r²SCAN, with Bader's analysis of the density", "program": "our DFT code", "known_error": "In our tests on over 100 crystals, our DFT code's and VASP's mean charges of an element differed by 0.01 e in the median, and by about 0.3 e at most, in perchlorates, where our DFT code's match a calculation with all the electrons."}, "notes": ["Sites are numbered by element in the order of the structure's list, and are given only where an element's atoms differ by 0.05 e or more.", "A Bader charge is not an oxidation state: in a salt it's usually smaller, and in an alloy it also counts how the atoms share the space.", "Our own script averages the atoms' charges, and gives any maximum of the density on a bond between two like atoms of a non-metal or metalloid to those atoms.", "Electrons between the atoms, as in an electride, count as an atom's unless the density has a maximum there.", "The remaining notes are on the crystal's structure and ground state.", "r²SCAN puts the magnetic metals Cr, Fe and Co too low in energy beside many of their compounds, so one that has been made can seem unstable, most of all where that element is among its competing phases.", "r²SCAN can give a metal moments that are too large, or that the real one lacks, and can choose the wrong order."], "values": {"mean_charges_e": {"Co": 0.15, "Ni": 0.1, "As": -0.3}, "charges_of_unlike_sites_e": {"Ni1": 0.03, "Ni2": 0.13}, "mean_basin_volumes_Å3": {"Co": 10.4, "Ni": 10.6, "As": 14.3}}, "structure": {"cell": {"a": 5.652, "b": 11.088, "c": 5.184}, "sites": [["Co", "8g", 0, 0.231, 0.25], ["Ni", "4a", 0, 0, 0.25], ["Ni", "8j", 0.1735, 0.4069, 0], ["As", "8j", 0.2315, 0.6233, 0]], "relaxed_in": "r²SCAN", "starting_structure": "a calculated one, made by putting other elements into a structure from the Materials Project or the Crystallography Open Database and relaxing it with the learned potential PET-OMat"}, "ground_state": {"method": "r²SCAN", "program": "our DFT code", "energy_above_hull_meV_per_atom": 110, "magnetic_order": "antiferromagnetic"}, "run_times": {"this_property": ["Our DFT code, r²SCAN single point with Bader charges (28 atoms, 294 k-points, spin-polarised): 6.1 min on 16 vCPUs (Intel Xeon)."]}}